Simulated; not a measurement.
{"formula": "Na3Li2IrO6", "space_group": "C2/m", "property": "relaxed structure and formation energy", "method": {"name": "r²SCAN", "program": "Our DFT code, and our DFT code for spin–orbit coupling, in r²SCAN's locally collinear form", "known_error": "On oxides and halides in our tests, it missed measured formation enthalpies by 0.07 eV per atom and volumes by 1% on average. Its competing phases and elements may have used any of our builds. Put on one zero, their energies agreed within 0.13 meV per atom in nine of ten, but about one magnetic run in fifty ended in another state."}, "notes": ["A learned potential took the relaxation's first steps, and DFT finished it. No distortion of lower symmetry was looked for, except any that an order of spins or orbitals brings, so the crystal may be unstable against one.", "The values with spin–orbit coupling rest on a further run, with no atom moved and the spins started along c. All the others leave it out. In our tests on six compounds, our DFT code and VASP differed by 0.01 eV per atom on average in the coupling's effect on the formation energy.", "The hull is built from a list of measured and predicted phases of these elements, in the same method. Most of those were relaxed by a learned potential and then loosely by DFT, which in a few left the potential's cell as it was.", "In our tests the cohesive energies of 22 transition metals missed by 0.4 eV per atom on average, and a compound carries its elements' errors in proportion.", "The states at the Fermi level are averaged over about 0.1 eV.", "A label such as Na1 counts that element's sites, in the structure's order.", "The formation energy is relative to bcc Na, bcc Li, fcc Ir and O₂ molecules.", "Our list of phases has no other structure of this formula, so none was compared.", "Without a U, r²SCAN can turn an insulating oxide or halide with moments into a metal.", "The magnetic orders were compared without spin–orbit coupling, which is strong on Ir, and can change which is lowest.", "r²SCAN can give a metal moments that are too large, or that the real one lacks, and can choose the wrong order."], "values": {"formation_energy_eV_per_atom": -1.514, "energy_above_hull_meV_per_atom": 12, "cohesive_energy_eV_per_atom": 4.06, "band_gap_eV": 0.0, "states_at_fermi_level_per_eV_per_atom": 0.43, "unenhanced_sommerfeld_coefficient_mJ_per_K2_per_mol_of_atoms": 1.01, "density_g_per_cm3": 4.96, "volume_Å3_per_atom": 10.35, "magnetic_order": "ferromagnetic", "kind_of_order_is_decided_in_this_method": true, "net_moment_μB_per_formula_unit": 2.0, "formation_energy_with_spin_orbit_eV_per_atom": -1.525, "band_gap_with_spin_orbit_eV": 0.0, "states_at_fermi_level_with_spin_orbit_per_eV_per_atom": 0.29, "dimensions_of_bonding": 3, "is_polar": false, "nearest_neighbours_Å": {"Ir–O": 1.9, "Li–O": 2.12, "Na–O": 2.27}, "neighbours": {"Na1": "6 O (4 at 2.27 and 2 at 2.46 Å) [NaO₆ octahedron, angles 75 to 105°]", "Na2": "6 O (2 at 2.28, 2 at 2.33 and 2 at 2.38 Å) [NaO₆ octahedron, angles 73 to 102°]", "Li": "6 O (4 at 2.12 and 2 at 2.15 Å) [LiO₆ octahedron, angles 77 to 97°]", "Ir": "6 O (2 at 1.90 and 4 at 1.92 Å) [IrO₆ octahedron]", "O1": "1 Ir at 1.90 Å, 2 Li at 2.15 Å and 3 Na (2 at 2.33 and 1 at 2.46 Å)", "O2": "1 Ir at 1.92 Å, 2 Li at 2.12 Å and 3 Na (1 at 2.27, 1 at 2.28 and 1 at 2.38 Å)"}, "shortest_distances_of_other_pairs_Å": {"Na–Na": 2.93, "Li–Li": 3.02, "Li–Ir": 3.02, "Na–Li": 3.08, "Na–Ir": 3.14}, "lowest_mixture_of_other_formulas": [{"formula": "Na4IrO5", "space_group": "P-1", "share_of_atoms": 0.588, "formation_energy_eV_per_atom": -1.471, "structure_is_by_analogy": true}, {"formula": "Li5IrO6", "space_group": "C2/m", "share_of_atoms": 0.294, "formation_energy_eV_per_atom": -1.667, "structure_is_from": "Alexandria"}, {"formula": "NaLi3(O2)2", "space_group": "P-3m1", "share_of_atoms": 0.118, "formation_energy_eV_per_atom": -1.453, "structure_is_from": "our own calculations"}], "energy_above_that_mixture_meV_per_atom": 12}, "structure": {"cell": {"a": 5.248, "b": 9.1, "c": 5.487, "beta": 108.48}, "sites": [["Na", "2a", 0, 0, 0], ["Na", "4g", 0, 0.3216, 0], ["Li", "4h", 0, 0.1678, 0.5], ["Ir", "2d", 0, 0.5, 0.5], ["O", "4i", 0.2714, 0, 0.7083], ["O", "8j", 0.2203, 0.3491, 0.7063]], "relaxed_in": "r²SCAN", "before_relaxation": {"source": "a calculated one from the Alexandria database", "space_group": "C2/m", "cell": {"a": 5.343, "b": 9.256, "c": 5.583, "beta": 108.68}, "sites": [["Na", "2a", 0, 0, 0], ["Na", "4g", 0, 0.3229, 0], ["Li", "4h", 0, 0.1675, 0.5], ["Ir", "2d", 0, 0.5, 0.5], ["O", "4i", 0.2712, 0, 0.7066], ["O", "8j", 0.2198, 0.3494, 0.7066]]}}, "notes_on_the_results": {"notes": ["Through its 6 O, each Na shares edges with 6 Na, 4 Li and 2 Ir, and corners with 4 Li and 2 Ir. Through its 6 O, Li shares edges with 6 Na, 3 Li and 3 Ir, and corners with 6 Na. Through its 6 O, Ir shares edges with 6 Na and 6 Li, and corners with 6 Na.", "The spins' common axis was held where it started, and another may be lower in energy.", "With spin–orbit coupling, Ir's spin density can point many ways within each atom, and r²SCAN has no unique form for that. The run with it takes the locally collinear form, which follows the spin's direction at each point. The gap and Ir's spin can depend strongly on that choice, and on the code. The projected form, which is our DFT code's default and takes only the spin along one axis, tends to give narrower gaps, and the multicollinear form wider ones. None is known to be the most accurate. We haven't tested this form's energies or densities of states against another code."]}, "run_times": {"relaxation_and_ground_state": ["The learned potential PET-MAD, first guess at the structure, which DFT may not use (12 atoms): 11 s on 4 vCPUs (AMD EPYC).", "Our DFT code, r²SCAN single point, 5 runs (12 atoms): from 8 s (160 k-points, light settings) to 18 s (180 k-points, spin-polarised, light settings) on 4 vCPUs (Intel Xeon), summing to 66 s.", "Our DFT code, r²SCAN single point, 11 runs (spin-polarised): from 5 s (24 atoms, 90 k-points, light settings) to 55 s (48 atoms, 192 k-points) on 16 vCPUs, summing to 3.0 min.", "Our DFT code, r²SCAN relaxation, 4 runs (spin-polarised): from 15 s (24 atoms, 144 k-points, 6 steps) to 57 s (48 atoms, 192 k-points, 5 steps) on 16 vCPUs, summing to 2.0 min.", "Our DFT code, r²SCAN single point with band energies, 3 runs (12 atoms, 768 k-points, spin-polarised): from 16 s (bands at 38 k-points) to 24 s (bands at 27 k-points) on 16 vCPUs, summing to 64 s.", "Our DFT code, r²SCAN single point (12 atoms, 180 k-points, with the density of states on a finer mesh, spin-polarised): 88 s on 4 vCPUs (Intel Xeon).", "Our DFT code, r²SCAN+SOC single point (12 atoms, 180 k-points, with the density of states on a finer mesh): 13 min on 4 vCPUs (Intel Xeon).", "Together these used 2.7 vCPU-hours."]}}